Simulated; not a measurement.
{"formula": "CrVMoO7", "space_group": "P-1", "property": "a calculation that gave no result", "of": {"calculation": "a search for hops in a learned potential", "settings": {"ion": "O", "by": "interstitial"}}, "method": {"name": "a search for hops in a learned potential, for the crystal as relaxed in r²SCAN+U (U = 1 eV on Cr, 1 eV on V and 2.7 eV on Mo)", "program": "UPET 0.3.1, and the DFT code"}, "notes": ["The remaining notes are on the crystal's structure and ground state.", "In our tests on oxides, the gap in r²SCAN with a U missed measured ones by 0.5 eV on average, and was about as often too wide as too narrow.", "r²SCAN+U can choose the wrong magnetic order, or give one to a crystal that really has none."], "structure": {"cell": {"a": 5.522, "b": 6.608, "c": 7.867, "alpha": 83.85, "beta": 90.49, "gamma": 78.25}, "sites": [["Cr", "2i", 0.1732, 0.3124, 0.0951], ["V", "2i", 0.3112, 0.7604, 0.164], ["Mo", "2i", 0.2875, 0.7898, 0.6091], ["O", "2i", 0.0591, 0.6822, 0.7181], ["O", "2i", 0.108, 0.6234, 0.0745], ["O", "2i", 0.2062, 0.0123, 0.1119], ["O", "2i", 0.2092, 0.0539, 0.5972], ["O", "2i", 0.3366, 0.7034, 0.3926], ["O", "2i", 0.4105, 0.3093, 0.9149], ["O", "2i", 0.437, 0.2911, 0.2649]], "relaxed_in": "r²SCAN+U (U = 1 eV on Cr, 1 eV on V and 2.7 eV on Mo)", "starting_structure": "a measured one from the Crystallography Open Database"}, "ground_state": {"method": "r²SCAN+U", "program": "dft", "energy_above_hull_meV_per_atom": 5, "magnetic_order": "antiferromagnetic"}, "notes_on_the_results": {"notes": ["No barrier is given for interstitial O, since the search in the learned potential failed to reach the saddle of a hop that may decide the barrier. So DFT had no sound path to calculate. The search ran in the learned potential PET-OMat, in a supercell of 80 atoms that repeats every 10.5 Å, with the crystal's lattice held. The interstitial and its saddles were then relaxed again in a cell of 320 atoms (15.7 Å), whose energies are given. The potential has no notion of charge. The interstitial can rest in several forms. Form A is at (0.21, 0.06, 0.71), with 1 Mo at 1.93 Å and 1 O at 1.49 Å. Form B, which is 0.28 eV higher, is a pair of O atoms 1.53 Å apart that share one O5 site. Form C, which is 0.33 eV higher, is at (0.06, 0.59, 0.59), with 1 Mo at 1.97 Å and 1 O at 1.48 Å. Form D, which is 0.38 eV higher, is at (0.73, 0.05, 0.04), with 1 V at 1.84 Å and 1 O at 1.47 Å. Energies are counted from the interstitial's lowest form. The interstitial's lowest hops are one from form A to form A, in which 2 atoms move together, by 3.57 and 0.87 Å, with its saddle at 0.74 eV in the smaller cell; one from form B to form C, in which 2 atoms move together, by 1.76 and 0.81 Å, at 0.83 eV; one from form A to form B, in which 3 atoms move together, by 3.11, 0.87 and 0.81 Å, at 0.85 eV in the smaller cell; one from form B to form C, in which 2 atoms move together, by 2.39 and 0.81 Å, at 0.90 eV (1.82 in the smaller cell); one from form A to form B, in which 3 atoms move together, by 2.88, 0.87 and 0.81 Å, at 0.91 eV. A saddle that is given only for the smaller cell couldn't be followed into the larger. Of 40 candidate hops, 11 were followed to a saddle. As the potential relaxes them, without DFT, the hops that it followed to a saddle cross the crystal along b at 0.90 eV, which fails a check and may be far off. That figure doesn't count as a value. Halfway along, and roughly relaxed by the potential in the smaller cell, one hop whose saddle wasn't reached lies at 0.19 eV (though its saddle is probably over 0.31). The search broke down there, so that is no result. Every barrier, place, length and energy here, but the perfect crystal's, comes from structures that the learned potential relaxed and DFT didn't. Fixed settings of the search for hops, unless a run says otherwise: BFGS relaxes the defect's forms to 0.015 eV/Å or for 150 steps, whichever comes first. A band starts with 5 to 9 images between its ends, and has springs of 1 eV/Å² and the improved tangent. FIRE moves it to 0.3 eV/Å or for 25 steps, and then, with its top image climbing and looser limits for the others, to 0.04 eV/Å or for 80 steps. A band that passes a resting place is split there. A top image that hasn't settled is then moved on its own, by BFGS. A hop is given up if its ends relax to other places, if over 0.12 eV/Å is left on its top image, or if an atom jumps over 2.2 Å between images. In a larger cell BFGS relaxes each form and saddle to 0.01 eV/Å or for 110 steps, with a saddle kept from moving along its band. Any band still running 120 minutes into the search is stopped, and so is any relaxation at 180 minutes. Within one search, any second potential only recalculates the energies, with no atom moved, and its figures aren't given here."]}, "run_times": {"this_calculation": ["The learned potential PET-OMat, relaxations and nudged elastic bands for an interstitial's hops (81 atoms, at least 11 paths, minima and saddles relaxed again with 321 atoms): 2.0 h on 16 vCPUs (AMD EPYC)."]}}